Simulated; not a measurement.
{"formula": "AgMg2AlS4", "space_group": "I-42m", "property": "barrier to an ion's migration", "of": {"ion": "Ag", "charge": 1, "mechanism": "vacancy", "path": "the easiest that leads in all three directions"}, "method": {"name": "r²SCAN in a supercell, on paths from nudged elastic bands in the learned potential PET-MAD", "program": "The DFT code, with UPET 0.3.1 and ASE 3.30 for the paths", "known_error": ""}, "notes": ["The barrier is the least energy, above the lowest form of one isolated vacancy, at which the hops that were found join into one network in three directions. The energy to make the vacancy, its binding to other defects, and zero-point motion are left out.", "The supercell has 64 atoms and repeats every 11.4 Å, with the crystal's lattice held. The vacancy is made by removing Ag⁺, against a uniform background charge, so no polaron goes with it.", "The potential's own figures, the neighbours at the saddle and the size corrections come from structures that the learned potential PET-MAD relaxed and DFT didn't. The potential was trained on r²SCAN, and has no notion of charge.", "Each energy has its own size correction, for the strain between the defect and its periodic copies, which the potential finds in a cell of 320 atoms. By a sum over point charges, the charge's interaction with its copies makes the barrier too high by about 0.4 eV divided by the static permittivity, which wasn't calculated.", "The search follows a limited number of forms and hops, and can miss a lower path.", "Fixed settings of the search for hops, unless a run says otherwise: BFGS relaxes the defect's forms to 0.015 eV/Å or for 150 steps, whichever comes first. Each hop is first relaxed halfway along, in up to 5 of the roomiest ways past the atoms in between. Only hops that may bear on a barrier, and a few more, get a band, by one of those ways. Another way gets one only if its middle lies below that band's top, so a lower way can be missed. A band starts with 5 to 9 images between its ends, and has springs of 1 eV/Å² and the improved tangent. FIRE moves it to 0.3 eV/Å or for 25 steps, and then, with its top image climbing and looser limits for the others, to 0.04 eV/Å or for 80 steps. A band that passes a resting place is split there. A top image that hasn't settled is then moved on its own, by BFGS. A hop is given up if its ends relax to other places, if over 0.12 eV/Å is left on its top image, or if an atom jumps over 2.2 Å between images. In a larger cell BFGS relaxes each form and saddle to 0.01 eV/Å or for 110 steps, with a saddle kept from moving along its unstable mode, or along its band if none is found. It counts as lost there if its fastest atom's distance to one of its 4 nearest neighbours changes by over 0.3 Å. Any band still running 120 minutes into the search is stopped, and so is any relaxation at 180 minutes.", "Fixed settings of the denser bands in PET-MAD: up to 12 hops that still have no saddle, and may decide the easiest path or the barrier that was asked for, get such bands from two starts, and keep the lower. Those have 7 to 35 images between their ends, whatever number the run has set, and springs of 5 eV/Å². FIRE moves them whole for up to 250 steps, and only then do their top images climb, by BFGS. They are given up 220 minutes into the search, and in this potential the search's other two limits on time are 180 minutes longer than usual.", "Fixed settings of DFT's correction of a hop: it takes up to 10 quasi-Newton steps, which start from the potential's force constants and move no atom over 0.2 Å. They end once the next is predicted to change the energy by under 0.02 eV, or 0.06 after the last that is allowed, and that change is added. A saddle whose first forces reach 0.15 eV/Å (rms) is also tested by a step off it, if any step is left.", "The remaining notes are on the crystal's structure and ground state.", "r²SCAN puts Cu's and Ag's filled d levels too high, so such a compound's gap is typically 0.6 to 1.1 eV too narrow, and can close."], "caution": "Some of these results are doubtful; see the notes after them.", "structure": {"cell": {"a": 5.718, "c": 10.754}, "sites": [["Ag", "2a", 0, 0, 0], ["Mg", "4d", 0, 0.5, 0.25], ["Al", "2b", 0, 0, 0.5], ["S", "8i", 0.2264, 0.2264, 0.3772]], "relaxed_in": "r²SCAN", "starting_structure": "a calculated one, made by putting other elements into a structure from the Materials Project or the Crystallography Open Database and relaxing it with the learned potential PET-OMat"}, "values": {"barrier_in_all_three_directions_eV": 2.29, "hops_calculated_in_DFT": [{"between": "two Ag sites", "length_Å": 6.73, "direction": "along ⟨111⟩", "saddle_above_the_lowest_form_eV": 2.29}], "neighbours_of_the_moving_ion": {"at_the_limiting_saddle": "2 S at 2.34 to 2.38 Å and 2 Mg at 2.71 to 3.12 Å", "nearest_other_atom_there": "Al at 3.03 Å", "nearest_S_there_had_they_not_moved": "1.86 to 2.16 Å", "nearest_S_when_it_is_on_its_lattice_site": "4 at 2.58 Å"}, "size_correction_in_the_barrier_eV": -0.03, "by_the_learned_potential_alone": {"barrier_in_all_three_directions_eV": 2.31, "energies_along_the_limiting_hop_without_size_correction_eV": [0.0, 0.34, 1.02, 1.71, 2.06, 2.34, 2.29, 1.97, 1.31, 0.42, 0.0], "limiting_hop_bows_by_Å": 1.3}}, "ground_state": {"method": "r²SCAN", "program": "dft", "energy_above_hull_meV_per_atom": 9, "magnetic_order": "none"}, "notes_on_the_results": {"notes": ["For the vacancy and the saddle, DFT's energy is that of a structure which the potential relaxed and DFT didn't, since DFT's forces on it were already small.", "On the potential's vacancy and saddle, r²SCAN found forces of 0.03 eV/Å (rms), for which the change from relaxing, under 0.02 eV, was only estimated.", "Of 3 candidate hops, the potential has a finished band for each. With no correction for the cell's size, it has the limiting hop's top at 2.34 eV. The lowest hops that this calculation left to the potential are one of 5.72 Å along a, with its top at 1.47 eV; one of 8.09 Å along ⟨110⟩, at 2.06 eV by a path that bows 2.6 Å.", "The easiest path, which crosses the crystal in the ab plane, takes 1.35 eV, by a calculation that rests partly on structures which only the potential relaxed.", "In the supercell the potential has 1.47 eV for the saddle that limits its own easiest path, and on the same structures, with no atom moved, a second potential, PET-OMat, has 1.38 eV."]}, "run_times": {"this_property": ["The learned potential PET-MAD, relaxations and nudged elastic bands for a vacancy's hops, then single points of the smaller cell in PET-OMat (63 atoms, at least 3 paths, minima and saddles relaxed again with 319 atoms): 18 min on 16 vCPUs (AMD EPYC).", "The learned potential PET-MAD, finite-difference Hessian to precondition DFT's steps, 2 runs (63 atoms): 38 to 75 s each on 4 vCPUs.", "r²SCAN single point, 2 runs (63 atoms, 1 k-point, charged cell): 17 to 25 s each on 4 vCPUs (AMD EPYC).", "Together these used 5.0 vCPU-hours."]}}